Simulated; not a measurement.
{"formula": "CuRh2F11", "space_group": "Iba2", "property": "one free layer's structure and bands, and the energy to peel it off the crystal", "method": {"name": "r²SCAN+rVV10, with HSE06 for the gap that is marked so", "program": "dft", "known_error": "Layers with moments or a Hubbard U are all but untested against measurement, and in our tests of r²SCAN+rVV10 on others its exfoliation energies lay within the wide scatter of measurements for three crystals and 35% under the one measurement for a fourth, the gaps of 11 monolayers were on average a fifth narrower than tunnelling spectra give on a substrate (which itself narrows them), and the ionisation energies of three dichalcogenides were within 0.15 eV of the usual values on a substrate, so that with the narrow gaps their affinities came out 0.4 to 0.6 eV too large, while wide-gap BN's ionisation energy was 1.5 eV too small. Those tests were all without HSE06."}, "notes": ["The layer's values leave out spin–orbit coupling.", "The free layer keeps the order of spins that it has within the crystal, and no other was tried.", "The shortest contact between the crystal's layers is F–F.", "The layer was relaxed with about 14 Å of vacuum between its images, keeping its symmetry, and wasn't tested for distortions or unstable vibrations. Its cell is converged to about 0.3% by its stress, with any steps made between relaxations in fixed cells.", "The space group and the ground state are the bulk crystal's, as are the sizes of the errors in the later notes, though their warnings about the method hold for the layer too.", "The remaining notes are on the crystal's structure and ground state.", "Without a U, the gap in r²SCAN+rVV10 of a compound with moments on an open d shell can be several times too narrow.", "r²SCAN+rVV10 can choose the wrong magnetic order, or give one to a crystal that really has none."], "caution": "Some of these results are doubtful; see the notes after them.", "values": {"exfoliation_energy_meV_per_Å2": 11.9, "exfoliation_energy_meV_per_atom": 30, "layer_band_gap_eV": 0.18, "layer_gap_is_direct": true, "layer_valence_top_at": "Γ", "layer_conduction_bottom_at": "Γ", "layer_band_gap_hse06_eV": 0.57, "layer_ionisation_energy_eV": 8.86, "layer_electron_affinity_eV": 8.68, "layer_magnetic_order": "ferromagnetic", "layer_net_moment_μB_per_formula_unit": 4.0, "layer_thickness_between_outermost_nuclei_Å": 5.22, "layer_strain_when_freed_percent": {"least": -2.1, "greatest": 0.6}, "layer_spacing_in_the_crystal_Å": 5.48, "shortest_contact_between_layers_Å": 2.62}, "structure": {"free_layer": {"layer_group_in_its_standard_setting": "pb2b", "cell": {"a": 7.163, "b": 9.61, "gamma": 90.0}, "columns": ["element", "x", "y", "height_Å", "moment_within_its_sphere_μB"], "atoms": [["Cu", 0.0, 0.0264, 0.0, 0.77], ["Cu", 0.0, 0.5264, 0.0, 0.77], ["Rh", 0.3095, 0.3213, -1.115, 0.75], ["Rh", 0.6905, 0.8213, -1.115, 0.75], ["Rh", 0.3095, 0.8213, 1.115, 0.75], ["Rh", 0.6905, 0.3213, 1.115, 0.75], ["F", 0.41, 0.2444, -2.612, 0.18], ["F", 0.59, 0.7444, -2.612, 0.18], ["F", 0.1168, 0.4147, -2.007, 0.04], ["F", 0.8832, 0.9147, -2.007, 0.04], ["F", 0.4541, 0.4772, -1.276, 0.15], ["F", 0.5459, 0.9771, -1.276, 0.15], ["F", 0.1435, 0.1612, -0.903, 0.08], ["F", 0.8565, 0.6612, -0.903, 0.08], ["F", 0.1884, 0.8929, -0.47, 0.11], ["F", 0.8116, 0.3929, -0.47, 0.11], ["F", 0.5, 0.2268, 0.0, 0.06], ["F", 0.5, 0.7268, 0.0, 0.06], ["F", 0.1884, 0.3929, 0.47, 0.11], ["F", 0.8116, 0.8929, 0.47, 0.11], ["F", 0.1435, 0.6612, 0.903, 0.08], ["F", 0.8565, 0.1612, 0.903, 0.08], ["F", 0.4541, 0.9771, 1.276, 0.15], ["F", 0.5459, 0.4772, 1.276, 0.15], ["F", 0.1168, 0.9147, 2.007, 0.04], ["F", 0.8832, 0.4147, 2.007, 0.04], ["F", 0.41, 0.7444, 2.612, 0.18], ["F", 0.59, 0.2444, 2.612, 0.18]], "relaxed_in": "r²SCAN+rVV10"}, "bulk_crystal": {"cell": {"a": 7.317, "b": 10.957, "c": 9.551}, "sites": [["Cu", "4a", 0, 0, 0], ["Rh", "8c", 0.1906, 0.4028, 0.2043], ["F", "4b", 0, 0.5, 0.3014], ["F", "8c", 0.0435, 0.3848, 0.0513], ["F", "8c", 0.1027, 0.2656, 0.2892], ["F", "8c", 0.1246, 0.1769, 0.6035], ["F", "8c", 0.1434, 0.0767, 0.8624], ["F", "8c", 0.1905, 0.0465, 0.13]], "relaxed_in": "r²SCAN+rVV10", "starting_structure": "a calculated one from the Alexandria database"}}, "ground_state": {"method": "r²SCAN+rVV10", "program": "dft", "energy_above_hull_meV_per_atom": 83, "magnetic_order": "ferromagnetic", "kind_of_order_is_decided_in_this_method": false}, "notes_on_the_results": {"notes": ["Where the edges lie is less sure than the gap, since other valleys may come close.", "In HSE06, by the DFT code, at the same positions and without spin–orbit coupling, the layer's gap is 0.57 eV. The crystal's gap in HSE06 is 0.55 eV.", "The remaining notes are on the crystal's structure and ground state.", "The crystal's relaxation began in space group Ibam with 28 atoms in the primitive cell, and didn't keep that symmetry.", "The magnetic order is undecided, since the lowest states are too close to rank with confidence.", "The ground state leaves out spin–orbit coupling, which is strong on Rh, and can change or remove the moments, and with them the order and any gap."]}, "run_times": {"this_property": ["r²SCAN+rVV10 single point, 11 runs (spin-polarised): from 45 s (28 atoms, 20 k-points, cell with vacuum) to 12 min (56 atoms, 288 k-points) on 16 vCPUs, summing to 66 min.", "r²SCAN+rVV10 relaxation in a fixed cell, 5 runs (28 atoms, 48 k-points, spin-polarised, cell with vacuum): from 74 s (3 steps) to 96 s (6 steps) on 16 vCPUs (AMD EPYC), summing to 6.8 min.", "r²SCAN+rVV10 single point with band energies, 2 runs (28 atoms, 20 k-points, spin-polarised, cell with vacuum): 1.7 min (bands at 8 k-points) and 3.7 min (bands at 36 k-points) on 16 vCPUs (Intel Xeon).", "HSE06 single point with band energies, 3 runs (28 atoms, 4 k-points, spin-polarised, cell with vacuum): from 79 s (bands at 1 k-point) to 4.6 min (bands at 5 k-points) on 32 vCPUs (Intel Xeon), summing to 8.0 min.", "HSE06 single point with band energies, 3 runs (28 atoms, 3×3×3 k-mesh, spin-polarised): from 1.8 min to 4.1 min (both of those: bands at 2 k-points) on 16 vCPUs, summing to 8.2 min.", "PBEsol+U single point, 10 runs (28 atoms, spin-polarised): from 19 s (2×2×2 k-mesh) to 2.3 min (4 k-points, cell with vacuum) on 4 vCPUs, summing to 12 min.", "PBEsol+U search for the lowest filling of the orbitals, 2 runs (28 atoms, spin-polarised, light settings): 3.0 min (2×2×2 k-mesh) and 8.6 min (4 k-points, cell with vacuum) on 4 vCPUs.", "Together these used 29 vCPU-hours."]}}